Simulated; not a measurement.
{"property": "adsorption energy", "adsorbate": "NiCp2", "adsorbate_name": "bis(cyclopentadienyl)nickel", "adsorbate_formula": "C10H10Ni", "surface": "a free monolayer of MoS₂", "series": ["Adsorption of the compounds MCp2 on a free monolayer of MoS₂, changing the central atom M"], "definition": "The energy of the slab with one adsorbate, less those of the relaxed clean slab and the free adsorbate, so that a negative one means binding. It has no zero-point, thermal or spin–orbit term.", "method": "Plane-wave PAW DFT, with a dipole correction and Gaussian smearing of 0.01 eV, extrapolated to none. r²SCAN+rVV10 relaxed the slabs at a cutoff of 570 eV with a shifted 2×2 mesh. rev-vdW-DF2, RPBE-D3, HSE06-D3 and ωB97M-V are self-consistent single points on those structures, at 510 eV (570 for ωB97M-V). D3 is the dftd3 library's, with zero damping for RPBE and Becke–Johnson damping for HSE06. The free adsorbate is in a box, at Γ, relaxed from a conformer that the learned potential OrbMol chose. The DFT code's cutoffs are the middle of a smooth edge, and its single points have its search for lower electronic states. Its runs with the adsorbate are spin-polarised, with a free moment.", "slab": "The sheet has the bulk crystal's lattice, and one atom is held so that it can't drift. Its cell has 32 S and 16 Mo, and one adsorbate on one side, which is 0.72 per nm².", "search": "The learned potential PET-MAD with D3 and another learned potential proposed poses from 240 starts and 48 further moves. DFT took a few steps in 15 trials, and went on to relax 4. The search was for the whole molecule, and didn't look for its reactions, whose products may lie much lower. A further search with PET-MAD, from 80 more starts, let the molecule's ligands slip on its metal, and DFT's trials include its best whole poses. Starts were put in contact, so a barrier may lie between the gas and a structure here.", "known_errors": "Against 9 measured energies of hydrocarbons, N₂ and CO on graphite or graphene, r²SCAN+rVV10 passed our check. It missed them by 0.01 eV on average (3% of their mean), and changes between like cases by 0.02 eV (7%). The other methods' errors in the energies were 6% in rev-vdW-DF2 and 6% in RPBE-D3. None of those adsorbates had Ni, so this case counts as unchecked. In 76 adsorptions of molecules on silicon and, less often, its oxide and nitride, mostly weak ones, the mean differences from our values corrected to CCSD(T) were 8% (0.05 eV) for r²SCAN+rVV10, 10% for rev-vdW-DF2, 12% for ωB97M-V, 15% for RPBE-D3 and 17% for HSE06-D3. In 70 random cases, two searches that were at least as thorough as this one differed by over 0.05 eV in five (by up to 1.2 eV, or about 50%), and in a sixth only one of them found a minimum with the molecule whole. So a lower structure is missed in a few per cent or more. In 25 cases, 1.3 to 2 times the area moved the energy by 0.02 eV on average (1%), and 0.19 at most. In 27 cases on nine crystalline faces, a slab half as thick again moved it by 0.01 eV on average (1%) and 0.08 at most, but on rutile TiO₂(110) the thickness moved it by up to 0.3 eV (12%).", "adsorption_energy_eV": {"r²SCAN+rVV10": -0.56, "rev-vdW-DF2": -0.55, "RPBE-D3": -0.53, "HSE06-D3": -0.67, "ωB97M-V": -0.61}, "agreement": "The 5 functionals agree on the sign. They span 0.14 eV, or 25% of r²SCAN+rVV10's value.", "log10_of_the_desorption_rate_per_s": {"about": "Only an estimate, which takes the binding energy for the barrier. Its prefactor of 1e16 per second is assumed, and could be off by two or three powers of ten. Each 0.1 eV of error in the energy is about another, and r²SCAN+rVV10 mostly binds too strongly, so the true rate is probably higher, and may lie outside the range. A reaction may come first.", "150 °C": {"r²SCAN+rVV10": 9, "range_over_the_functionals": [8, 10]}, "300 °C": {"r²SCAN+rVV10": 11, "range_over_the_functionals": [10, 11]}}, "in_r²SCAN+rVV10": {"geometry": {"about": "A bond here is a distance within 0.4 Å of the sum of two covalent radii, or 0.3 Å with H.", "binding": "No atom of it is within bonding distance of the surface, and it has no ordinary hydrogen bond.", "pair_that_comes_nearest_to_a_bond_ang": {"adsorbate C to surface S": 3.3}, "height_of_its_lowest_C_over_the_outermost_S_ang": 3.01, "its_most_changed_bonds_free_and_adsorbed_ang": {"Ni–C": [[2.168, 2.158], [2.168, 2.158], [2.168, 2.159], [2.168, 2.159]]}, "largest_move_in_the_slab_but_for_H_ang": {"S": 0.01}, "shortest_distance_to_its_periodic_images_ang": 8.36}, "parts_of_the_energy_eV": {"straining_the_slab": 0.0, "straining_the_adsorbate": 0.0, "joining_the_two_in_those_shapes": -0.56}, "rVV10's_term_within_the_whole_eV": -0.37, "bader_charges_e": {"net_on_the_adsorbate's_atoms": 0.1}, "dipole_of_the_free_adsorbate_debye": 0.0, "shift_of_the_vacuum_level_on_adsorption_eV": -0.44, "moments_muB": {"free_adsorbate": 2.0, "clean_slab": 0.0, "slab_with_the_adsorbate": 2.0, "of_which_on_the_adsorbate_by_hirshfeld": 1.88}, "other_relaxed_structures": [{"binding": "No atom of it is within bonding distance of the surface, and it has no ordinary hydrogen bond.", "energy_from_the_same_zero_eV": -0.46}], "structure": {"about": "In Å, from the slab's nearest atom, with z along the outward normal.", "cell_ang": [[12.693, 0.0, 0.0], [-6.346, 10.992, 0.0], [0.0, 0.0, 24.0]], "adsorbate": ["Ni 0.09 0.22 4.87", "C -1.06 0.59 6.66", "C -0.53 -0.72 6.71", "C 0.89 -0.63 6.68", "C 1.24 0.75 6.62", "C 0.04 1.50 6.60", "H -2.10 0.86 6.64", "H -1.10 -1.64 6.73", "H 1.58 -1.46 6.69", "H 2.24 1.15 6.57", "H -0.04 2.58 6.54", "C 1.18 0.62 3.04", "C -0.04 1.35 3.02", "C -1.11 0.42 3.08", "C -0.55 -0.89 3.13", "C 0.86 -0.76 3.10", "H 2.18 1.04 3.02", "H -0.13 2.43 2.99", "H -2.16 0.66 3.10", "H -1.11 -1.81 3.19", "H 1.57 -1.58 3.14"], "nearest_atoms_of_the_slab": ["S 0.00 0.00 0.00", "S -3.17 0.00 0.01", "S -1.59 2.74 0.01", "S 3.17 0.00 0.01", "S 1.58 -2.75 0.01", "S -1.58 -2.75 0.01", "S 1.59 2.74 0.01", "S 0.00 5.49 0.01", "S 4.76 2.75 0.01", "S -4.76 2.75 0.01"]}}, "orbital_levels_from_the_vacuum_eV": {"about": "A thin slab's edges differ from a thick crystal's, and may be those of either face. An empty level within 1.2 eV of the vacuum is left out.", "r²SCAN+rVV10": {"clean_slab_over_the_whole_zone": {"highest_filled": -6.16, "lowest_empty": -4.4}, "free_adsorbate": {"highest_filled": -4.05, "lowest_empty": -2.15}, "clean_slab_on_the_mesh": {"highest_filled": -6.19, "lowest_empty": -4.34}, "with_the_adsorbate_on_the_mesh": {"highest_filled": -4.3, "lowest_empty": -3.9, "shares_of_those_on_the_adsorbate": [0.95, 0.0]}}, "HSE06": {"clean_slab_over_the_whole_zone": {"highest_filled": -6.38, "lowest_empty": -4.23}, "free_adsorbate": {"highest_filled": -4.79, "lowest_empty": -1.28}, "clean_slab_on_the_mesh": {"highest_filled": -6.44, "lowest_empty": -4.16}, "with_the_adsorbate_on_the_mesh": {"highest_filled": -5.0, "lowest_empty": -3.91, "shares_of_those_on_the_adsorbate": [0.97, 0.0]}}}, "runs_below": "They are those on the slab with its adsorbate, and any that ran out of memory. The references' had like inputs, and are left out with their warnings. The first steps were stopped after six on purpose, which the DFT code can call a failure.", "run_times": ["relaxations with a learned potential, and not DFT (69 atoms): 22 s on one shared H100.", "search for poses with the learned potential PET-MAD-S 1.6.0 and D3, 2 runs (69 atoms): 590 to 799 s each on 16 vCPUs (AMD EPYC).", "r²SCAN+rVV10 first steps from several poses in the DFT code, 4 runs (69 atoms): 1,182 to 2,595 s each on 8 vCPUs (AMD EPYC, Intel Xeon).", "r²SCAN+rVV10 relaxation, 3 runs (69 atoms): 83 to 810 s each on 8 vCPUs (AMD EPYC).", "r²SCAN+rVV10 single point, 2 runs (69 atoms): 531 to 706 s each on 8 vCPUs (AMD EPYC, Intel Xeon).", "rev-vdW-DF2 and RPBE single points (69 atoms): 334 s on 8 vCPUs (AMD EPYC).", "HSE06 single point (69 atoms): 933 s on 16 vCPUs (AMD EPYC).", "run in the DFT code that needed more memory: 5,763 s on 16 vCPUs (Intel Xeon).", "ωB97M-V single point (69 atoms): 7,380 s on 32 vCPUs (Intel Xeon)."]}